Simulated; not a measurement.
{"formula": "Ba6Y3Cu9O20", "space_group": "Pmmm", "property": "magnetic ground state among collinear orders", "method": {"name": "r²SCAN", "program": "dft", "known_error": "On oxides and halides that come out as metals without a U in our tests, it told rightly whether a magnet has a net moment or is an antiferromagnet in 25 of 44, and gave moments to 32 of 38 that have no magnetic order. Its competing phases and elements may have used any of our builds. Put on one zero, their energies agreed within 0.13 meV per atom in nine of ten, but about one magnetic run in fifty ended in another state."}, "notes": ["The moments are spins alone, and a site's is that within a sphere whose radius is about 0.4 of its atom's shortest bond.", "A label such as Cu1 counts that element's sites, in the structure's order.", "r²SCAN binds monovalent Cu in oxides too weakly against divalent Cu and the metal, by about 0.1 eV for each Cu atom in our test against measurement. So it makes Cu₂O unstable against CuO and Cu, though the real one is stable.", "Without a U, r²SCAN can turn an insulating oxide or halide with moments into a metal.", "r²SCAN can give a metal moments that are too large, or that the real one lacks, and can choose the wrong order."], "caution": "Some of these results are doubtful; see the notes after them.", "values": {"magnetic_order": "antiferromagnetic", "kind_of_order_is_decided_in_this_method": true, "net_moment_μB_per_formula_unit": 0.0, "site_moments_μB": {"Cu1": [0.12, -0.12], "Cu3": [0.45, -0.45], "Cu4": [0.45, -0.45], "O4": [0.05, -0.05]}, "list_of_orders": [{"order": "the ground state's order (spins opposed in all of the Cu3–Cu3 pairs at 3.32 Å, all of the Cu4–Cu4 pairs at 3.80 Å, all of the Cu3–Cu4 pairs at 3.82 Å and all of the Cu3–Cu3 pairs at 3.87 Å)", "energy_meV_per_magnetic_atom": -33}, {"order": "spins opposed in none of the Cu3–Cu3 pairs at 3.32 Å, all of the Cu4–Cu4 pairs at 3.80 Å, all of the Cu3–Cu4 pairs at 3.82 Å and all of the Cu3–Cu3 pairs at 3.87 Å", "energy_meV_per_magnetic_atom": -28}, {"order": "weak moments (no moment on Cu)", "energy_meV_per_magnetic_atom": 0}]}, "structure": {"cell": {"a": 3.869, "b": 11.482, "c": 11.711}, "sites": [["Ba", "2q", 0, 0, 0.3178], ["Ba", "4u", 0, 0.3284, 0.3115], ["Y", "1a", 0, 0, 0], ["Y", "2m", 0, 0.3334, 0], ["Cu", "1h", 0.5, 0.5, 0.5], ["Cu", "2p", 0.5, 0.1694, 0.5], ["Cu", "2t", 0.5, 0.5, 0.1404], ["Cu", "4v", 0.5, 0.166, 0.1418], ["O", "2n", 0, 0.1738, 0.5], ["O", "2r", 0, 0.5, 0.1219], ["O", "2s", 0.5, 0, 0.1214], ["O", "2t", 0.5, 0.5, 0.3492], ["O", "4u", 0, 0.1669, 0.122], ["O", "4v", 0.5, 0.1669, 0.3414], ["O", "4v", 0.5, 0.3331, 0.1218]], "relaxed_in": "r²SCAN", "starting_structure": "a calculated one from the Open Quantum Materials Database"}, "ground_state": {"method": "r²SCAN", "program": "dft", "energy_above_hull_meV_per_atom": 5}, "notes_on_the_results": {"notes": ["By their coarse meshes of k-points, the list's energies can be several meV off.", "Spins are opposed in all of the Cu3–Cu3 pairs at 3.29 Å and in all of the Cu4–Cu4 pairs at 3.32 Å. The spins form alternating (111) layers, 1.2 Å apart. The pairs that O bridges at over 140° are Cu–O–Cu at 3.81 to 3.87 Å (166 to 167°), all opposed.", "This is the lowest state found from 13 collinear starts. The list's distances and energies, per magnetic atom, are from rougher runs with fewer k-points, on the structure relaxed from parallel spins. With the two compared states relaxed and with the full k-points, this state lies 39 meV per magnetic atom below the state without moments. The list leaves out the state without moments, which lies at +0.2. The atoms that count as magnetic here are 2/3 of the Cu."]}}